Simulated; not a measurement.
{"formula": "CsPdPu2S4", "space_group": "Cmcm", "property": "relaxed structure and formation energy", "method": {"name": "r²SCAN", "program": "dft", "known_error": "On compounds of Pa to Cm in our tests, with or without rVV10, it missed over 50 measured formation enthalpies by 0.07 to 0.08 eV per atom and 147 volumes by 2.2% on average."}, "notes": ["A learned potential took the relaxation's first steps, and DFT finished it. No distortion of lower symmetry was looked for, except any that an order of spins or orbitals brings, so the crystal may be unstable against one.", "The values with spin–orbit coupling rest on a further run, with no atom moved and the spins started along c. All the others leave it out. With Pa to Cm we haven't tested the coupling's effect on the formation energy against measurement, and it can differ much between functionals and between programs.", "The hull is built from a list of measured and predicted phases of these elements, in the same method. Most of those were relaxed by a learned potential and then loosely by DFT, which in a few left the potential's cell as it was.", "In our tests the cohesive energies of 22 transition metals missed by 0.4 eV per atom on average, and a compound carries its elements' errors in proportion.", "In our tests the cohesive energies of Th to Cm missed by up to 1 eV per atom.", "The density takes Pu's mass number as 244.", "The states at the Fermi level are averaged over about 0.1 eV.", "A label such as S1 counts that element's sites, in the structure's order.", "Our list of phases has no other structure of this formula, so none was compared.", "A partly filled 5f shell has several states in r²SCAN, and a calculation can end in one that is up to 0.1 eV per atom above the lowest, with another gap and another ranking of the magnetic orders. In our tests, r²SCAN's volumes for metals with moments on plutonium ran from 6% too small to 10% too large.", "The moments on plutonium are the spins alone, without the orbital moment, which opposes the spin and is usually as large or larger. The real moments on plutonium, and their order, may be quite different, and in many such metals they vanish. With five 5f electrons plutonium's real moment is about 1 μB at most, and with six it is zero, so a larger spin here doesn't mean a larger real moment.", "Plutonium has no stable isotope, so this crystal is radioactive.", "DFT can miss strong correlation in the 5f bands of plutonium, so the real states at the Fermi level may be quite different.", "r²SCAN can give a metal moments that are too large, or that the real one lacks, and can choose the wrong order."], "caution": "Some of these results are doubtful; see the notes after them.", "values": {"formation_energy_eV_per_atom": -1.699, "energy_above_hull_meV_per_atom": 29, "cohesive_energy_eV_per_atom": 4.58, "band_gap_eV": 0.0, "states_at_fermi_level_per_eV_per_atom": 0.55, "unenhanced_sommerfeld_coefficient_mJ_per_K2_per_mol_of_atoms": 1.29, "density_g_per_cm3": 6.95, "volume_Å3_per_atom": 25.57, "magnetic_order": "ferrimagnetic", "kind_of_order_is_decided_in_this_method": false, "net_moment_μB_per_formula_unit": 9.05, "formation_energy_with_spin_orbit_eV_per_atom": -1.681, "band_gap_with_spin_orbit_eV": 0.0, "states_at_fermi_level_with_spin_orbit_per_eV_per_atom": 0.78, "dimensions_of_bonding": 3, "is_polar": false, "nearest_neighbours_Å": {"Pd–S": 2.38, "Pu–S": 2.75, "Cs–S": 3.34}, "neighbours": {"Cs": "8 S (2 at 3.34, 4 at 3.49 and 2 at 3.84 Å) and 3 Pd (2 at 3.84 and 1 at 3.90 Å) [1 more S at 4.50 Å]", "Pd": "4 S (2 at 2.38 and 2 at 2.48 Å) and 4 Pu at 3.36 Å [PdS₄ tetrahedron, angles 106 to 117°]", "Pu": "6 S at 2.75 to 2.93 Å and 2 Pd at 3.36 Å [PuS₆ octahedron, angles 79 to 97°]", "S1": "4 Pu at 2.93 Å and 2 Cs at 3.84 Å", "S2": "2 Pd at 2.38 Å (117° apart), 2 Pu at 2.75 Å and 2 Cs at 3.34 Å", "S3": "1 Pd at 2.48 Å, 3 Pu (2 at 2.76 and 1 at 2.79 Å) and 2 Cs at 3.49 Å"}, "lowest_mixture_of_other_formulas": [{"formula": "CsPuS2", "space_group": "P6_3/mmc", "share_of_atoms": 0.5, "formation_energy_eV_per_atom": -1.96, "structure_is_from": "Alexandria"}, {"formula": "Pu2S3", "space_group": "Pnma", "share_of_atoms": 0.25, "formation_energy_eV_per_atom": -2.167, "structure_is_by_analogy": true}, {"formula": "Pd3PuS4", "space_group": "Pm-3n", "share_of_atoms": 0.2, "formation_energy_eV_per_atom": -1.032, "structure_is_from": "Alexandria"}, {"formula": "Pd", "share_of_atoms": 0.05}], "energy_above_that_mixture_meV_per_atom": 29}, "structure": {"cell": {"a": 4.066, "b": 14.314, "c": 14.061}, "sites": [["Cs", "4c", 0, 0.1076, 0.25], ["Pd", "4c", 0, 0.8353, 0.25], ["Pu", "8f", 0, 0.3665, 0.0627], ["S", "4a", 0, 0, 0], ["S", "4c", 0, 0.422, 0.25], ["S", "8f", 0, 0.2577, 0.6016]], "relaxed_in": "r²SCAN", "before_relaxation": {"source": "a calculated one from the Alexandria database", "space_group": "Cmcm", "cell": {"a": 4.084, "b": 14.042, "c": 13.949}, "sites": [["Cs", "4c", 0, 0.107, 0.25], ["Pd", "4c", 0, 0.8314, 0.25], ["Pu", "8f", 0, 0.3666, 0.0625], ["S", "4a", 0, 0, 0], ["S", "4c", 0, 0.421, 0.25], ["S", "8f", 0, 0.2561, 0.5992]]}}, "notes_on_the_results": {"notes": ["Through its 4 S, Pd shares edges with 4 Pu, and corners with 2 Pd (Pd–S–Pd 117°) and 2 Pu. Through its 6 S, Pu shares edges with 2 Pd and 5 Pu, and corners with 1 Pd and 3 Pu (Pu–S–Pu 146 to 180°). That count leaves out Cs.", "The formation energy is relative to bcc Cs, fcc Pd (ferromagnetic in r²SCAN, unlike the real metal; the moments lower that metal by about 10 meV per Pd atom), distorted δ-Pu (not its usual form, antiferromagnetic in r²SCAN, unlike the real metal) and orthorhombic S₈.", "The magnetic order is undecided, since the lowest states are too close to rank with confidence.", "Spin–orbit coupling's change in the states at the Fermi level is so large that it may come from a sharp peak in the density of states, and is then unreliable."]}, "run_times": {"relaxation_and_ground_state": ["The learned potential PET-OMat, first guess at the structure, which DFT may not use (16 atoms): 13 s on 4 vCPUs (Intel Xeon).", "r²SCAN single point (16 atoms, 24 k-points, spin-polarised): 2.5 min on 4 vCPUs (Intel Xeon).", "r²SCAN single point, 17 runs (spin-polarised): from 66 s (32 atoms, 40 k-points, light settings) to 10 min (16 atoms, 240 k-points) on 16 vCPUs, summing to 67 min.", "r²SCAN relaxation (16 atoms, 96 k-points, spin-polarised, 16 steps): 17 min on 16 vCPUs (Intel Xeon).", "r²SCAN single point with band energies, 2 runs (16 atoms, 240 k-points, spin-polarised): 8.9 min (bands at 4 k-points) and 12 min (bands at 130 k-points) on 16 vCPUs (Intel Xeon).", "r²SCAN single point with density of states (16 atoms, 40 k-points, 320-point k-mesh for the density of states, spin-polarised): 4.3 min on 16 vCPUs (Intel Xeon).", "r²SCAN+SOC single point with density of states (16 atoms, 40 k-points, 320-point k-mesh for the density of states): 15 min on 16 vCPUs (Intel Xeon).", "Together these used 33 vCPU-hours."]}}